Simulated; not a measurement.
{"formula": "Ta5Cr4Rh", "space_group": "P4/mmm", "property": "orbital make-up of the electronic states", "method": {"name": "r²SCAN, with Löwdin's projections of the states", "program": "our DFT code", "known_error": "In our tests on 61 crystals, our DFT code and VASP agreed within 0.05 eV on a centre and 1 point on a share nine times in ten, but another choice of orbitals often changes a share by 10 to 60% of itself, and typically moves a centre by 0.1 eV, or by 0.3 for an early metal's d and 0.7 for a metal's p."}, "notes": ["Our DFT code projects the states on free atoms' orbitals, made orthogonal by Löwdin's method, and our own script averages over energy, so counts and shares are approximate.", "A shell's centre is the mean energy of the middle 80% of its filled states, over all its element's atoms, and its marks are the means around their 10% and 90% points. Its count includes its share of the bonds, so a formally empty shell has one too.", "Energies are from the Fermi level, and states are counted down to −12 eV, or −17 for Ta 5d and Cr 3d. A shell may have gaps between its marks, so its centre is a mean and needn't be a level. Weight in a distant band can pull a mark far out, and the centre too.", "Densities of states are of both spins, and are converged to about 5%, except beside narrow peaks and in dips. Those at the Fermi level are averaged over about 0.1 eV, so beside a steep edge they take in its tail.", "The rest of the states lies in shells that aren't named, such as most elements' outer s, or in no orbital, as between the atoms. Most metals' empty p shells aren't projected on, so their neighbours' counts and shares take in part of that weight.", "These states are calculated without spin–orbit coupling, which would split Ta 5d.", "The remaining notes are on the crystal's structure and ground state.", "r²SCAN puts the magnetic metals Cr, Fe and Co too low in energy beside many of their compounds, so one that has been made can seem unstable, most of all where that element is among its competing phases.", "r²SCAN can give a metal moments that are too large, or that the real one lacks, and can choose the wrong order."], "caution": "The crystal's structure or ground state is in some doubt; see the notes after the results.", "structure": {"cell": {"a": 3.102, "c": 15.564}, "sites": [["Ta", "1a", 0, 0, 0], ["Ta", "2g", 0, 0, 0.1993], ["Ta", "2g", 0, 0, 0.3925], ["Cr", "2h", 0.5, 0.5, 0.0992], ["Cr", "2h", 0.5, 0.5, 0.3001], ["Rh", "1d", 0.5, 0.5, 0.5]], "relaxed_in": "r²SCAN", "starting_structure": "a calculated one from the Alexandria database"}, "values": {"filled_shells": {"Ta 5d": {"electrons_per_atom": 3.9, "centre_eV": -2.43, "lower_mark_eV": -4.6, "upper_mark_eV": -0.7}, "Cr 3d": {"electrons_per_atom": 5.2, "centre_eV": -1.57, "lower_mark_eV": -3.5, "upper_mark_eV": -0.4}, "Rh 4d": {"electrons_per_atom": 8.2, "centre_eV": -3.74, "lower_mark_eV": -5.3, "upper_mark_eV": -1.6}}, "states_at_the_fermi_level_per_eV_per_atom": 0.58, "mean_states_per_eV_per_atom_in_ranges_from_the_fermi_level": {"−1.5 to 0 eV": 1.27, "−0.3 to 0 eV": 0.86, "0 to 0.3 eV": 0.52, "0 to 1.5 eV": 0.59}, "shares_at_the_fermi_level_percent": {"Cr 3d": 49, "Ta 5d": 28, "Rh 4d": 7, "the rest": 16}, "states_at_the_fermi_level_per_eV_per_atom_of_its_element": {"Ta 5d": 0.32, "Cr 3d": 0.71, "Rh 4d": 0.42}}, "ground_state": {"method": "r²SCAN", "program": "our DFT code", "energy_above_hull_meV_per_atom": 87, "magnetic_order": "ferromagnetic", "kind_of_order_is_decided_in_this_method": false}, "notes_on_the_results": {"notes": ["Within 1.5 eV of the Fermi level the density of states, per eV and atom and averaged over about 0.1 eV, is highest (1.61) at −1.25 eV. It stays above half of that from −2.33 to −0.12 eV, which reaches beyond those 1.5 eV. Within 1.5 eV of the Fermi level it is lowest (0.45) at +1.15 eV.", "The remaining notes are on the crystal's structure and ground state.", "The magnetic order is undecided, since the lowest states are too close to rank with confidence."]}, "run_times": {"this_property": ["Our DFT code, r²SCAN single point with density of states (10 atoms, 363 k-points, 2,205-point k-mesh for the density of states, spin-polarised): 33 s on 16 vCPUs (Intel Xeon)."]}}